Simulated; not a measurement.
{"molecule": "Mo(NtBu)F", "what": "How (tert-butylimido)fluoromolybdenum ionises, takes up an electron and breaks into ions, in the gas", "formula": "C4H9FMoN", "ligands": {"NtBu": "tert-butylimido"}, "about": "Each species is calculated as one molecule in vacuum, in its lowest form found. Molecules are chosen to fill series, and some have never been made.", "series": ["The ions of M(NtBu)F, in the gas", "The ions of MoFX (X doubly bound), in the gas", "The ions of Mo(NtBu)X, in the gas", "The ions of Mo(NtBu)ₙF, in the gas", "The ions of Mo(NtBu)Fₙ, in the gas", "Ions by the loss of NtBu from M(NtBu)F, in the gas", "Ions by the loss of X from MoFX (X doubly bound), in the gas", "Ions by the loss of NtBu from Mo(NtBu)X, in the gas", "Ions by the loss of NtBu from Mo(NtBu)Fₙ, in the gas", "Ions by the loss of F from M(NtBu)F, in the gas", "Ions by the loss of F from MoFX (X doubly bound), in the gas", "Ions by the loss of X from Mo(NtBu)X, in the gas", "Ions by the loss of F from Mo(NtBu)ₙF, in the gas"], "method": {"program": "PySCF 2.15.1, with density fitting. Our own code converges most of its orbitals, by direct minimisation, moves the atoms, and does some of its sums in a faster order.", "structures": "Relaxed in ωB97X-D3(BJ) and def2-TZVP (def2-SVP on C and H past 12 atoms), with core potentials beyond Kr, and with diffuse s and p functions for an anion. Differences of its forces gave the harmonic vibrations. Hirshfeld's charges and spins rest on spherical, spin-restricted Hartree–Fock atoms in their ground configurations, with fractional fillings.", "search": "A neutral's shapes, conformers and spins were searched with the learned potential OrbMol-v2, and then with DFT. Each ion was relaxed in its likely spins, first in def2-SVP, from the neutral's structure, from forms that the potential proposed and, with up to 8 atoms, from stretched and bent ones. It's the lowest form that any start reached, even if its bonds changed. Other isomers weren't searched for, and may lie lower.", "energies": "Differences of single points on those structures, with all electrons and scalar relativity (X2C), in x2c-TZVPPall with diffuse s, p and d functions (on H, x2c-TZVPall with a diffuse s). Each electronic state is the lowest found in ωB97X-D3(BJ), and the other methods start from it. Open shells are unrestricted, and so is a singlet where that was found to lower it. The main method is ωB97M-V, whose VV10 term is added after convergence, and B2GP-PLYP is a double hybrid. Each species has the spin that is lowest in ωB97M-V, unless all three other functionals put another lower. PBE0, and r²SCAN more so, tend to spread a hole or an extra electron too widely, which makes such ions too stable. An anion counts only if it holds its electron, in ωB97M-V and at its own structure, since the energy of one that doesn't depends on the basis.", "CCSD(T)": "On BHandHLYP's determinant of the same state, in x2c-QZVPPall with diffuse s to f functions (on H, x2c-TZVPPall with diffuse s and p). The empty orbitals are cut to the natural ones with fillings over about 10⁻⁴, and MP2 adds the rest. The valence is correlated, with the outer core of groups 1 to 12 and the filled d shell of groups 13 and 14. It isn't extrapolated to a complete basis.", "shared_terms": "Every method's value includes the same spin–orbit shift, from two-component X2C with Boettger's screening, in a split-valence basis, with 30% exact and 70% non-collinear Slater exchange, whose spin part is scaled where a transition metal's spin would otherwise change. In tests that scaling itself lowered a state by up to 0.14 eV (2% of an ionisation energy), and which states had it isn't recorded. The shift can also miss much of a degenerate level's lowering, which matters most in small radicals of heavy metals. Adiabatic values and thresholds are for 0 K, with the same unscaled zero-point energies. Vertical ones have none. An affinity is positive where the anion lies below the neutral.", "neutrals_whose_search_was_refined_in_PBE0-D3(BJ)_in_dft": ["MoF"]}, "checks_against_measurements": ["On 24 measured vertical ionisation energies of transition metals' compounds (d⁰ and d¹⁰ halides and oxides, metallocenes and two carbonyls), ωB97M-V is off by a mean of 0.22 eV (2.3%), which passes the limit of 5% that was set beforehand, as do its trends. It had no case like this one, so this counts as unchecked.", "On 23 measured adiabatic ionisation energies of transition metals' compounds (small oxides, carbonyls, Cp compounds and three monofluorides), ωB97M-V is off by a mean of 0.22 eV (2.9%), which passes the limit of 5% that was set beforehand, as do its trends. It had no case like this one, so this counts as unchecked.", "On 36 measured adiabatic electron affinities of transition metals' compounds (mostly oxides and carbonyls, with only two halides), ωB97M-V is off by a mean of 0.20 eV (9.8%), which passes the limit of 12% that was set beforehand, as do its trends. It had no case like this one, so this counts as unchecked.", "On 14 measured vertical detachment energies (two thirds of them of metal halides' closed-shell anions), ωB97M-V is off by a mean of 0.13 eV (2.7%), but that is too few to judge. It gave no value for 1 more. Its mean signed error is -2.0%, and its largest is 0.22 eV. Its differences between related molecules are 17% off, and 5 of the 5 that are clearly not zero have the right sign. The other methods' mean errors are PBE0-D3(BJ) 11.1% on 14, r²SCAN-D4 15.0% on 14, B2GP-PLYP-D3(BJ) 5.4% on 14, CCSD(T) 1.2% on 14.", "On 16 measured thresholds of dissociative ionisation (of halomethanes, three hydrides and three carbonyls), ωB97M-V is off by a mean of 0.25 eV (2.1%), which passes the limit of 3% that was set beforehand, as do its trends. It had no case like this one, so this counts as unchecked.", "Vertical affinities and the other thresholds have no check of their own."], "check_of_the_search": "120 of these molecules, of up to 25 atoms, were drawn at random and calculated again from other starts, with twice the search. Of 63 main-group ones, 59 kept their ionisation energies and adiabatic affinity within 0.05 eV (about 0.5% of an ionisation energy), and in 1 a value changed by over 0.2 eV or only one search found the ion. Of 57 with a transition metal, 54 kept their ionisation energies and adiabatic affinity within 0.05 eV (about 0.5% of an ionisation energy), and in none a value changed by over 0.2 eV or only one search found the ion.", "check_in_a_second_code": "Psi4 1.11 repeated ωB97M-V's single points for 56 small molecules drawn at random, from its own first guess and with no search for the electronic state. Of 99 adiabatic ionisation energies and affinities, 88 agree within 0.02 eV (about 0.2% of an ionisation energy, or 1% of an affinity), and 9 differ by over 0.1 eV. In 8 of those Psi4's total energies are the higher, as they would be if it stopped in a higher state. The median difference is 0.3 meV. ", "doubts": ["Some of these results are doubtful; see the notes after them."], "ionisation": {"vertical_ionisation_energy": {"eV": {"ωB97M-V": 7.75, "PBE0-D3(BJ)": 7.85, "r²SCAN-D4": 7.96, "B2GP-PLYP-D3(BJ)": 8.0, "CCSD(T)": 7.94}, "agreement": "They agree on its sign, and span 0.25 eV (3% of ωB97M-V's).", "of_which_eV": {"spin–orbit": 0.0}}, "adiabatic_ionisation_energy": {"eV": {"ωB97M-V": 7.46, "PBE0-D3(BJ)": 7.48, "r²SCAN-D4": 7.42, "B2GP-PLYP-D3(BJ)": 7.51, "CCSD(T)": 7.58}, "agreement": "They agree on its sign, and span 0.16 eV (2% of ωB97M-V's).", "of_which_eV": {"zero-point": 0.01, "spin–orbit": 0.0}}, "the_ion's_relaxation_from_the_neutral's_structure_in_ωB97M-V_eV": -0.29, "the_orbital_that_is_emptied_in_ωB97M-V": {"percent_on": {"Mo 5s": 49, "Mo 4d": 38, "N 2p": 4, "beyond the free atoms' filled and partly filled shells": 5}, "rms_radius_Å": 1.7, "without_that_electron_it_is_a": "triplet"}}, "attachment": {"vertical_electron_affinity": {"eV": {"ωB97M-V": 1.13, "PBE0-D3(BJ)": 0.8, "r²SCAN-D4": 0.71, "B2GP-PLYP-D3(BJ)": 1.07, "CCSD(T)": 1.08}, "agreement": "They agree on its sign, and span 0.42 eV (37% of ωB97M-V's).", "of_which_eV": {"spin–orbit": 0.0}}, "adiabatic_electron_affinity": {"eV": {"ωB97M-V": 1.22, "PBE0-D3(BJ)": 0.87, "r²SCAN-D4": 0.76, "B2GP-PLYP-D3(BJ)": 1.17, "CCSD(T)": 1.19}, "agreement": "They agree on its sign, and span 0.46 eV (38% of ωB97M-V's).", "of_which_eV": {"zero-point": 0.03, "spin–orbit": 0.0}}, "anion's_vertical_detachment_energy": {"eV": {"ωB97M-V": 1.24, "PBE0-D3(BJ)": 0.88, "r²SCAN-D4": 0.77, "B2GP-PLYP-D3(BJ)": 1.21, "CCSD(T)": 1.18}, "agreement": "They agree on its sign, and span 0.47 eV (38% of ωB97M-V's).", "of_which_eV": {"spin–orbit": 0.0}}, "the_ion's_relaxation_from_the_neutral's_structure_in_ωB97M-V_eV": -0.06, "the_extra_electron's_orbital_in_the_relaxed_anion_in_ωB97M-V": {"percent_on": {"Mo 5s": 66, "Mo 4d": 30}, "rms_radius_Å": 2.1, "without_that_electron_it_is_a": "quartet"}}, "breaking": {"a_threshold_is": "The least energy that an electron has to bring, for two parts at rest in their lowest forms. An ion can appear later than that, since no barrier or rate of breaking is calculated, and attachment happens only at the molecule's resonances, which aren't calculated either. A negative threshold means that the step gives out energy. To break a bond into neutrals or an ion pair, an electron usually has to excite the molecule first, which can take several eV more than the energy given. Only the breaks that are listed were calculated, and another, such as one within a ligand or the loss of H2 or HX, may need less.", "breaks": [{"parts": [{"species": "MoF", "name": "molybdenum monofluoride", "spins": {"MoF": "sextet", "MoF⁺": "quintet", "MoF⁻": "quintet"}, "in_ωB97M-V_eV": {"adiabatic ionisation energy": 7.86, "adiabatic electron affinity": 0.88}}, {"species": "NtBu", "name": "tert-butylnitrene", "spins": {"NtBu": "triplet", "NtBu⁺": "doublet", "NtBu⁻": "doublet"}, "in_ωB97M-V_eV": {"adiabatic ionisation energy, to NtBu⁺ (rearranged)": 6.0, "adiabatic electron affinity": 0.28}, "notes": ["NtBu⁺ has 1 stretched or broken C–C bond (2.60 Å) and 1 new C–N contact at a bonding distance (1.42 Å)."]}], "thresholds": [{"bond dissociation energy at 0 K": "Mo(NtBu)F → MoF + NtBu", "eV": {"ωB97M-V": 4.67, "PBE0-D3(BJ)": 4.67, "r²SCAN-D4": 4.71, "B2GP-PLYP-D3(BJ)": 5.13, "CCSD(T)": 5.15}, "agreement": "They agree on its sign, and span 0.48 eV (10% of ωB97M-V's).", "of_which_eV": {"zero-point": -0.11, "spin–orbit": 0.0}}, {"dissociative ionisation": "e⁻ + Mo(NtBu)F → MoF⁺ + NtBu + 2 e⁻", "eV": {"ωB97M-V": 12.53, "PBE0-D3(BJ)": 12.72, "r²SCAN-D4": 12.97, "B2GP-PLYP-D3(BJ)": 13.03, "CCSD(T)": 13.16}, "agreement": "They agree on its sign, and span 0.63 eV (5% of ωB97M-V's).", "of_which_eV": {"zero-point": -0.11, "spin–orbit": -0.01}, "dissociation_energy_of_Mo(NtBu)F⁺_into_these_in_ωB97M-V_eV": 5.07}, {"dissociative ionisation": "e⁻ + Mo(NtBu)F → MoF + NtBu⁺ (rearranged) + 2 e⁻", "eV": {"ωB97M-V": 10.67, "PBE0-D3(BJ)": 10.6, "r²SCAN-D4": 10.61, "B2GP-PLYP-D3(BJ)": 11.14, "CCSD(T)": 11.3}, "agreement": "They agree on its sign, and span 0.70 eV (7% of ωB97M-V's).", "of_which_eV": {"zero-point": -0.11, "spin–orbit": 0.0}, "dissociation_energy_of_Mo(NtBu)F⁺_into_these_in_ωB97M-V_eV": 3.21}, {"dissociative attachment": "e⁻ + Mo(NtBu)F → MoF⁻ + NtBu", "eV": {"ωB97M-V": 3.79, "PBE0-D3(BJ)": 4.03, "r²SCAN-D4": 4.1, "B2GP-PLYP-D3(BJ)": 4.34, "CCSD(T)": 4.21}, "agreement": "They agree on its sign, and span 0.55 eV (15% of ωB97M-V's).", "of_which_eV": {"zero-point": -0.12, "spin–orbit": 0.0}, "dissociation_energy_of_Mo(NtBu)F⁻_into_these_in_ωB97M-V_eV": 5.01}, {"dissociative attachment": "e⁻ + Mo(NtBu)F → MoF + NtBu⁻", "eV": {"ωB97M-V": 4.39, "PBE0-D3(BJ)": 4.47, "r²SCAN-D4": 4.42, "B2GP-PLYP-D3(BJ)": 4.89, "CCSD(T)": 4.82}, "agreement": "They agree on its sign, and span 0.50 eV (11% of ωB97M-V's).", "of_which_eV": {"zero-point": -0.19, "spin–orbit": 0.0}, "dissociation_energy_of_Mo(NtBu)F⁻_into_these_in_ωB97M-V_eV": 5.61}, {"ion pair": "e⁻ + Mo(NtBu)F → MoF⁻ + NtBu⁺ (rearranged) + e⁻", "eV": {"ωB97M-V": 9.79, "PBE0-D3(BJ)": 9.95, "r²SCAN-D4": 10.0, "B2GP-PLYP-D3(BJ)": 10.34, "CCSD(T)": 10.36}, "agreement": "They agree on its sign, and span 0.57 eV (6% of ωB97M-V's).", "of_which_eV": {"zero-point": -0.12, "spin–orbit": 0.0}}]}, {"parts": [{"species": "Mo(NtBu)", "name": "(tert-butylimido)molybdenum", "spins": {"Mo(NtBu)": "triplet", "Mo(NtBu)⁺": "quartet", "Mo(NtBu)⁻": "quartet"}, "in_ωB97M-V_eV": {"adiabatic ionisation energy": 5.99, "adiabatic electron affinity": 0.8}}, {"species": "F", "name": "fluorine atom", "spins": {"F": "doublet", "F⁺": "triplet", "F⁻": "singlet"}, "in_ωB97M-V_eV": {"adiabatic ionisation energy": 17.43, "adiabatic electron affinity": 3.34}}], "thresholds": [{"bond dissociation energy at 0 K": "Mo(NtBu)F → Mo(NtBu) + F", "eV": {"ωB97M-V": 6.19, "PBE0-D3(BJ)": 6.38, "r²SCAN-D4": 6.66, "B2GP-PLYP-D3(BJ)": 6.24, "CCSD(T)": 6.16}, "agreement": "They agree on its sign, and span 0.50 eV (8% of ωB97M-V's).", "of_which_eV": {"zero-point": -0.05, "spin–orbit": -0.01}}, {"dissociative ionisation": "e⁻ + Mo(NtBu)F → Mo(NtBu)⁺ + F + 2 e⁻", "eV": {"ωB97M-V": 12.19, "PBE0-D3(BJ)": 12.03, "r²SCAN-D4": 12.18, "B2GP-PLYP-D3(BJ)": 12.24, "CCSD(T)": 12.2}, "agreement": "They agree on its sign, and span 0.21 eV (2% of ωB97M-V's).", "of_which_eV": {"zero-point": -0.06, "spin–orbit": 0.0}, "dissociation_energy_of_Mo(NtBu)F⁺_into_these_in_ωB97M-V_eV": 4.72}, {"dissociative ionisation": "e⁻ + Mo(NtBu)F → Mo(NtBu) + F⁺ + 2 e⁻", "eV": {"ωB97M-V": 23.62, "PBE0-D3(BJ)": 23.81, "r²SCAN-D4": 24.19, "B2GP-PLYP-D3(BJ)": 23.6, "CCSD(T)": 23.49}, "agreement": "They agree on its sign, and span 0.70 eV (3% of ωB97M-V's).", "of_which_eV": {"zero-point": -0.05, "spin–orbit": -0.01}, "dissociation_energy_of_Mo(NtBu)F⁺_into_these_in_ωB97M-V_eV": 16.16}, {"dissociative attachment": "e⁻ + Mo(NtBu)F → Mo(NtBu)⁻ + F", "eV": {"ωB97M-V": 5.4, "PBE0-D3(BJ)": 5.52, "r²SCAN-D4": 5.65, "B2GP-PLYP-D3(BJ)": 5.62, "CCSD(T)": 5.39}, "agreement": "They agree on its sign, and span 0.26 eV (5% of ωB97M-V's).", "of_which_eV": {"zero-point": -0.1, "spin–orbit": -0.01}, "dissociation_energy_of_Mo(NtBu)F⁻_into_these_in_ωB97M-V_eV": 6.62}, {"dissociative attachment": "e⁻ + Mo(NtBu)F → Mo(NtBu) + F⁻", "eV": {"ωB97M-V": 2.86, "PBE0-D3(BJ)": 3.16, "r²SCAN-D4": 3.38, "B2GP-PLYP-D3(BJ)": 2.88, "CCSD(T)": 2.82}, "agreement": "They agree on its sign, and span 0.56 eV (20% of ωB97M-V's).", "of_which_eV": {"zero-point": -0.05, "spin–orbit": -0.01}, "dissociation_energy_of_Mo(NtBu)F⁻_into_these_in_ωB97M-V_eV": 4.08}, {"ion pair": "e⁻ + Mo(NtBu)F → Mo(NtBu)⁺ + F⁻ + e⁻", "eV": {"ωB97M-V": 8.85, "PBE0-D3(BJ)": 8.81, "r²SCAN-D4": 8.9, "B2GP-PLYP-D3(BJ)": 8.89, "CCSD(T)": 8.86}, "agreement": "They agree on its sign, and span 0.09 eV (1% of ωB97M-V's).", "of_which_eV": {"zero-point": -0.06, "spin–orbit": 0.0}}]}], "notes": ["In ωB97M-V the lowest dissociative ionisation here is e⁻ + Mo(NtBu)F → MoF + NtBu⁺ (rearranged) + 2 e⁻, at 10.67 eV. It's the lowest in the other methods too.", "Of the thresholds given, the lowest whose ion keeps its own bonds is e⁻ + Mo(NtBu)F → Mo(NtBu)⁺ + F + 2 e⁻, at 12.19 eV.", "In ωB97M-V the lowest dissociative attachment here is e⁻ + Mo(NtBu)F → Mo(NtBu) + F⁻, at 2.86 eV. It's the lowest in the other methods too."]}, "structures": [{"species": "Mo(NtBu)F", "spin": "quartet", "⟨S²⟩_in_ωB97M-V": 3.8, "spins_relaxed": ["doublet", "quartet"], "starts_relaxed": {"by the learned potential": 66, "by DFT": 3}, "in_ωB97X-D3(BJ)": {"parts": [{"part": "Mo", "count": 1, "Hirshfeld_charge_e": 0.55, "Hirshfeld_spin": 3.07}, {"part": "NtBu", "count": 1, "distances_Å": {"Mo–N": 1.721}, "Hirshfeld_charge_e": -0.2, "Hirshfeld_spin": -0.11}, {"part": "F", "count": 1, "distances_Å": {"Mo–F": 1.923}, "Hirshfeld_charge_e": -0.35, "Hirshfeld_spin": 0.04}], "angles_degrees": {"F–Mo–N": [156]}, "zero_point_energy_eV": 3.508, "atoms_Å": "Mo 0.000 0.000 0.000; C -0.665 3.970 0.256; C -1.158 2.846 -0.665; C -2.689 2.749 -0.629; C -0.663 3.066 -2.101; N -0.617 1.597 -0.173; H -1.061 4.943 -0.077; H -0.997 3.792 1.290; H 0.434 4.019 0.249; H -3.038 2.555 0.397; H -3.038 1.929 -1.275; H -3.143 3.689 -0.981; H 0.437 3.103 -2.128; H -1.000 2.246 -2.754; H -1.054 4.015 -2.503; F 0.546 -1.744 -0.600"}}, {"species": "Mo(NtBu)F⁺", "spin": "triplet", "⟨S²⟩_in_ωB97M-V": 2.04, "spins_relaxed": ["singlet", "triplet", "quintet"], "electronic_energies_of_other_low_spins_over_this_one_eV": {"singlet": {"ωB97M-V": 0.37, "PBE0-D3(BJ)": 0.38, "r²SCAN-D4": 0.3, "B2GP-PLYP-D3(BJ)": 0.08, "note": "This is a mixture of spins (⟨S²⟩ is 1.00 in ωB97M-V), so the pure singlet's gap may differ much. It's probably about twice as large."}}, "starts_relaxed": {"by the learned potential": 52, "by DFT": 7}, "in_ωB97X-D3(BJ)": {"parts": [{"part": "Mo", "count": 1, "Hirshfeld_charge_e": 1.04, "Hirshfeld_spin": 2.05}, {"part": "NtBu", "count": 1, "distances_Å": {"Mo–N": 1.658}, "Hirshfeld_charge_e": 0.18, "Hirshfeld_spin": -0.14}, {"part": "F", "count": 1, "distances_Å": {"Mo–F": 1.843}, "Hirshfeld_charge_e": -0.22, "Hirshfeld_spin": 0.09}], "angles_degrees": {"F–Mo–N": [111]}, "zero_point_energy_eV": 3.514, "atoms_Å": "Mo 0.000 0.000 0.000; C -0.813 3.693 0.280; C -1.749 2.576 -0.198; C -3.004 2.462 0.673; C -2.088 2.711 -1.688; N -1.005 1.318 -0.054; H -1.334 4.656 0.179; H -0.540 3.558 1.337; H 0.103 3.729 -0.329; H -2.742 2.321 1.732; H -3.644 1.630 0.342; H -3.583 3.393 0.585; H -1.175 2.751 -2.300; H -2.720 1.878 -2.029; H -2.645 3.648 -1.837; F 1.609 0.347 -0.829"}}, {"species": "Mo(NtBu)F⁻", "spin": "triplet", "⟨S²⟩_in_ωB97M-V": 2.05, "spins_relaxed": ["singlet", "triplet", "quintet"], "electronic_energies_of_other_low_spins_over_this_one_eV": {"singlet": {"ωB97M-V": 0.43, "PBE0-D3(BJ)": 0.3, "r²SCAN-D4": 0.05, "B2GP-PLYP-D3(BJ)": 0.27, "note": "This is a mixture of spins (⟨S²⟩ is 1.00 in ωB97M-V), so the pure singlet's gap may differ much. It's probably about twice as large."}}, "starts_relaxed": {"by the learned potential": 72, "by DFT": 7}, "in_ωB97X-D3(BJ)": {"parts": [{"part": "Mo", "count": 1, "Hirshfeld_charge_e": -0.06, "Hirshfeld_spin": 2.12}, {"part": "NtBu", "count": 1, "distances_Å": {"Mo–N": 1.737}, "Hirshfeld_charge_e": -0.52, "Hirshfeld_spin": -0.13}, {"part": "F", "count": 1, "distances_Å": {"Mo–F": 1.971}, "Hirshfeld_charge_e": -0.42, "Hirshfeld_spin": 0.01}], "angles_degrees": {"F–Mo–N": [177]}, "zero_point_energy_eV": 3.479, "atoms_Å": "Mo 0.000 0.000 0.000; C -0.989 3.731 0.900; C -1.382 2.843 -0.291; C -2.903 2.628 -0.308; C -0.928 3.496 -1.606; N -0.732 1.568 -0.155; H -1.467 4.726 0.839; H -1.290 3.246 1.842; H 0.104 3.860 0.924; H -3.219 2.134 0.625; H -3.176 1.967 -1.145; H -3.447 3.584 -0.411; H 0.166 3.622 -1.601; H -1.185 2.842 -2.454; H -1.404 4.482 -1.754; F 0.742 -1.818 0.166"}}], "notes_on_the_results": {"doubts": ["ωB97M-V is 0.63 eV from CCSD(T) for e⁻ + Mo(NtBu)F → MoF⁺ + NtBu + 2 e⁻ (and over 0.35 eV for 5 more thresholds), so the main value is unsure.", "CCSD(T) is unsure, since its triples move it by 0.68 eV for e⁻ + Mo(NtBu)F → MoF⁺ + NtBu + 2 e⁻ (and over 0.6 eV for 1 more threshold).", "In the reference determinant of B2GP-PLYP-D3(BJ), Mo(NtBu)F⁺ is a mixture of spins (⟨S²⟩ is 2.28, against 2.00 for a pure triplet), which makes B2GP-PLYP-D3(BJ) less sure.", "In the reference determinant of B2GP-PLYP-D3(BJ), Mo(NtBu)F⁻ is a mixture of spins (⟨S²⟩ is 2.18, against 2.00 for a pure triplet), which makes B2GP-PLYP-D3(BJ) less sure.", "The methods disagree on the spin of MoF⁻: the septet is lower in r²SCAN-D4, by up to 0.07 eV. The relaxed MoF⁻ is taken as the quintet in every method.", "The methods disagree on the spin of Mo(NtBu): the quintet is lower in PBE0-D3(BJ) and r²SCAN-D4, by up to 0.35 eV. The relaxed Mo(NtBu) is taken as the triplet in every method.", "In the reference determinant of CCSD(T), Mo(NtBu) is a mixture of spins (⟨S²⟩ is 2.23, against 2.00 for a pure triplet), which makes CCSD(T) and B2GP-PLYP-D3(BJ) less sure.", "In the reference determinant of B2GP-PLYP-D3(BJ), Mo(NtBu)⁺ is a mixture of spins (⟨S²⟩ is 4.16, against 3.75 for a pure quartet), which makes B2GP-PLYP-D3(BJ) less sure.", "In the reference determinant of B2GP-PLYP-D3(BJ), Mo(NtBu)⁻ is a mixture of spins (⟨S²⟩ is 4.26, against 3.75 for a pure quartet), which makes B2GP-PLYP-D3(BJ) less sure.", "In the reference determinant of CCSD(T), Mo(NtBu)F⁺ at the neutral's structure is a mixture of spins (⟨S²⟩ is 2.17, against 2.00 for a pure triplet), which makes CCSD(T) and B2GP-PLYP-D3(BJ) less sure.", "In the reference determinant of B2GP-PLYP-D3(BJ), Mo(NtBu)F⁻ at the neutral's structure is a mixture of spins (⟨S²⟩ is 2.19, against 2.00 for a pure triplet), which makes B2GP-PLYP-D3(BJ) less sure."]}, "run_times": ["search over shapes, conformers and spins, with the learned potential OrbMol-v2, 3 runs (14 to 16 atoms): 23 to 148 s each on 4 vCPUs (AMD EPYC, Intel Xeon).", "ωB97X-D3(BJ) relaxations of a neutral species, with its vibrations, and its single points in four functionals and with spin–orbit coupling, and its ions at that structure, its Hartree–Fock orbitals and its dipole in small fields, in PySCF, 2 runs (15 to 16 atoms): 1,207 to 1,683 s each on 8 vCPUs (AMD EPYC, Intel Xeon).", "CCSD(T) in a quadruple-zeta basis, in PySCF, 6 runs (16 atoms): 2,977 to 11,874 s each on 32 vCPUs (AMD EPYC, Intel Xeon).", "search over the ions' shapes, conformers and spins, with the learned potential OrbMol-v2, 3 runs (14 to 16 atoms): 54 to 156 s each on 4 vCPUs (AMD EPYC).", "ωB97X-D3(BJ) relaxations of a cation, with its vibrations, and its single points in four functionals and with spin–orbit coupling, in PySCF, 2 runs (15 to 16 atoms): 643 to 1,438 s each on 8 vCPUs (AMD EPYC).", "ωB97X-D3(BJ) relaxations of an anion, with its vibrations, and its single points in four functionals and with spin–orbit coupling, in PySCF, 2 runs (15 to 16 atoms): 1,260 to 1,794 s each on 8 vCPUs (AMD EPYC).", "ωB97X-D3(BJ) relaxations of a neutral species, with its vibrations, and its single points in four functionals and with spin–orbit coupling, and its ions at that structure, its Hartree–Fock orbitals and its dipole in small fields, in PySCF, 3 runs (1 to 14 atoms): 14 to 732 s each on 4 vCPUs (AMD EPYC).", "CCSD(T) in a quadruple-zeta basis, in PySCF, 9 runs (2 to 14 atoms): 30 to 909 s each on 8 vCPUs (AMD EPYC, Intel Xeon).", "ωB97X-D3(BJ) relaxations of a cation, with its vibrations, and its single points in four functionals and with spin–orbit coupling, in PySCF, 3 runs (1 to 14 atoms): 10 to 588 s each on 4 vCPUs (AMD EPYC).", "ωB97X-D3(BJ) relaxations of an anion, with its vibrations, and its single points in four functionals and with spin–orbit coupling, in PySCF, 3 runs (1 to 14 atoms): 13 to 656 s each on 4 vCPUs (AMD EPYC).", "CCSD(T) in a quadruple-zeta basis, in PySCF, 6 runs (15 atoms): 3,464 to 8,628 s each on 16 vCPUs (AMD EPYC, Intel Xeon).", "CCSD(T) in a quadruple-zeta basis, in PySCF, 3 runs (1 atoms): 7 to 8 s each on 4 vCPUs (AMD EPYC)."]}